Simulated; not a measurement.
{"formula": "AgInO2", "space_group": "R-3m", "property": "self-trapping of a carrier as a small polaron", "of": {"carrier": "hole"}, "method": {"name": "r²SCAN supercell at one k-point, searched from several distortions in PBEsol, with the carrier's self-interaction avoided by taking its energy from an orbital of the distorted, neutral cell and its forces from a run with a twentieth of it", "program": "VASP 6.6.1, with our DFT code for the permittivities", "known_error": "In 34 cases in oxides and halides, of which only three were free holes, it agreed with measurement on whether a carrier traps itself."}, "notes": ["A starting distortion around a single atom was calculated for Ag and O, and for no other element.", "The remaining notes are on the crystal's structure and ground state.", "r²SCAN puts Cu's and Ag's filled d levels too high, so such a compound's gap is typically 0.8 to 1.5 eV too narrow, and can close."], "structure": {"cell": {"a": 3.284, "c": 18.951}, "sites": [["Ag", "3a", 0, 0, 0], ["In", "3b", 0, 0, 0.5], ["O", "6c", 0, 0, 0.11]], "relaxed_in": "r²SCAN", "starting_structure": "a measured one from the Crystallography Open Database"}, "values": {"trapping_energy_eV": 0.0}, "ground_state": {"method": "r²SCAN", "program": "our DFT code", "energy_above_hull_meV_per_atom": 0, "magnetic_order": "none"}, "notes_on_the_results": {"notes": ["The supercell has 64 atoms, and its images lie 9.9 Å apart. In that cell, at one k-point, VASP relaxed four starting distortions with PBEsol, in which none bound the hole, and then the likeliest of them with r²SCAN. In r²SCAN, at that k-point, the undistorted cell's highest filled orbital is 69% on Ag and 29% on O, counting only what lies within spheres about the atoms.", "No self-trapped hole was found. From the likeliest starting structure it spread through the cell in both functionals, even when the forces that it exerts on the atoms were artificially increased. So the trapping energy is given as 0. A large polaron, wider than the cell, isn't ruled out."]}, "run_times": {"this_property": ["Our DFT code, r²SCAN single point (4 atoms, 196 k-points): 3 s on 4 vCPUs (AMD EPYC).", "Our DFT code, r²SCAN DFPT Γ-point phonons, permittivity and Born charges with their ground state (4 atoms, 256 k-points, 256-point k-mesh for the field's response in a reduced basis): 5.4 min on 4 vCPUs (Intel Xeon).", "pydefect, finite-size charge corrections: 3 s on 4 vCPUs (AMD EPYC)."]}}